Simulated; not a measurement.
{"formula": "BaAg2SnAs", "space_group": "I4mm", "property": "plasma frequency and Fermi velocity", "method": {"name": "r²SCAN+rVV10", "program": "The DFT code and BoltzTraP2 26.3.1", "known_error": "In our tests on 28 metals, its plasma frequencies missed the measured ones by 13% in the median and were mostly too high, most of all in the magnets Fe and FeSn, at 1.7 and 2.6 times the measured."}, "notes": ["BoltzTraP2 interpolated the bands from 153 irreducible k-points. The sums over the Fermi surface are at 300 K, without spin–orbit coupling. The plasma frequency is Drude's, unscreened. All electrons are taken to have one mean free path λ, which isn't calculated. Correlations that make electrons heavier are left out."], "values": {"plasma_frequency_eV": 3.99, "rms_fermi_velocity_1e5_m_per_s": 7.67, "resistivity_times_mean_free_path_1e-16_ohm_m2": 24.3, "lowest_plasma_frequency_eV": 3.46, "highest_plasma_frequency_eV": 4.24, "resistivity_times_mean_free_path_along_best_axis_1e-16_ohm_m2": 22.5, "resistivity_times_mean_free_path_along_worst_axis_1e-16_ohm_m2": 29.0}, "structure": {"cell": {"a": 4.671, "c": 11.357}, "sites": [["Ba", "2a", 0, 0, 0], ["Ag", "4b", 0, 0.5, 0.2395], ["Sn", "2a", 0, 0, 0.3688], ["As", "2a", 0, 0, 0.6044]], "relaxed_in": "r²SCAN+rVV10", "starting_structure": "a calculated one from the Open Quantum Materials Database"}, "ground_state": {"method": "r²SCAN+rVV10", "program": "dft", "energy_above_hull_meV_per_atom": 44, "magnetic_order": "none"}, "notes_on_the_results": {"notes": ["The plasma frequency is 4.24 eV in the ab plane and 3.46 along c, with a root mean square of 3.99. On their own k-mesh, these sums have 0.26 states per eV and atom at the Fermi level.", "The resistivity times λ is 22.5 × 10⁻¹⁶ Ω m² in the ab plane and 29.0 along c, with a harmonic mean of 24.3."]}, "run_times": {"this_property": ["r²SCAN+rVV10 single point with band energies, 2 runs (5 atoms, 400 k-points): 23 s (bands at 65 k-points) and 34 s (bands at 153 k-points) on 4 vCPUs (AMD EPYC).", "r²SCAN+rVV10 single point with band energies (5 atoms, 400 k-points, bands at 320 k-points): 14 s on 16 vCPUs (AMD EPYC).", "BoltzTraP2, band interpolation and Boltzmann transport, 2 runs (5 atoms, 3 bands): 8 s (65 irreducible k-points) and 8 s (153 irreducible k-points) on 4 vCPUs (AMD EPYC).", "Together these used 8.6 vCPU-minutes."]}}